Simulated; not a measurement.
{"title": "On β-Si₃N₄(0001) with 6.0 F and 6.0 NH per nm², one Si atom takes 1 Me₂amd in exchange for the surface's halide", "sort": "ligand exchange", "process": "A model of a step in thermal atomic layer etching. Materials and reagents are varied systematically, so this pair needn't be a known or workable etch.", "surface": "β-Si₃N₄(0001) with 6.0 F and 6.0 NH per nm². The reacting atom is one of the top Si atoms, chosen for its bonds to F. It starts with 3 N and 1 F as neighbours, of which 1 F is terminal.", "notation": "Each energy is that of its equation's right side less the left, so it's negative where energy is released. What isn't in square brackets is a gas. Me₂amd is N,N'-dimethylacetamidinate.", "series": [{"series": "On fluorides and fluorinated surfaces, a metal atom takes 1 Me₂amd in exchange for the surface's halide", "what_changes": "the surface", "here": "β-Si₃N₄(0001) with 6.0 F and 6.0 NH per nm²"}, {"series": "On β-Si₃N₄(0001) with 6.0 F and 6.0 NH per nm², one Si atom takes 1 of an anionic ligand in exchange for the surface's halide", "what_changes": "the ligand", "here": "Me₂amd"}], "method": {"slab": "The slab was cut from the bulk crystal, with five atomic planes. Its lowest layers are held at the bulk's places, and their cut bonds are capped with H. Its top was annealed with the learned potential PET-MAD-S 1.6, and r²SCAN+rVV10 then chose among several forms. For this record DFT relaxed all but the 60 held atoms of the slab's 141 (Si₄₅N₆₀H₂₇F₉), in a periodic cell of 13.16 by 13.16 Å at 120° (1.50 nm²) that is 27.5 Å high.", "dft": "Plane-wave PAW DFT in our DFT code, with a cutoff of 570 eV (around which the plane waves fade out), the Γ point alone, Gaussian smearing of 0.02 eV and a dipole correction. Each gas is one molecule in a box, at the same cutoff. Structures were converged on r²SCAN+rVV10's own forces, to 0.03 eV/Å unless a doubt says otherwise, by our optimiser, in which a learned potential only chooses the next point. Each energy is then a single point with a search for lower electronic states, magnetic ones included. The values in HSE06-D3(BJ), rev-vdW-DF2, RPBE and ωB97M-V are such single points on r²SCAN+rVV10's structures, and not those methods' own minima or saddles. RPBE has no dispersion term, so can put a state that dispersion binds, as it does a large adsorbed molecule, far too high.", "search": "Each changed surface was searched with the potential PET-MAD-S 1.6, learned from r²SCAN without spin, with D3(BJ) added, in 144 relaxations from random starts, short hot dynamics, ligands placed anew and hops of anions. Only forms in which every ligand is whole and bonded to the reacting atom, and no other metal atom has moved by over 1.6 Å, were counted. Molecules' shapes and spins were searched with the learned potential OrbMol-v2. DFT relaxed the lowest one or few of each, and its own lowest is given. A lower form may exist."}, "known_errors": ["This sort missed our check against the temperatures at which chlorosilanes and TiCl₄ begin to etch fluoride powders, which tests only an order. Over 17 cases, the energy of an atom's whole removal from one flat face in r²SCAN+rVV10 put 28 of 38 like pairs (74%) in the measured order, where the mark was 75% and chance gives 50%. Those cases rest on seven slabs, and no other ligand or sort of surface was tested.", "A search with twice the effort and another seed led DFT to a form of one of the changed surfaces over 0.1 eV lower in 11 of 46 repeated cases (by up to 1.33 eV). Those repeats were made without any deeper search. On halides, slabs with 1.5 to 2.1 times the atoms changed 12 cases' energies by 0.076 eV on average (2.1% of their mean size), and by at most 0.22. VASP, on the same structures and where it found the same total moments, changed 26 cases' energies by 0.035 eV on average (1.3% of their mean size), and by at most 0.18. A finer k-mesh changed 24 cases' energies by 0.007 eV on average (0.2% of their mean size), and by at most 0.08.", "With two or more ligands on the atom, one search alone can miss a far lower form. ", "Molecules and crystals passed our check of the changes between like cases, against measured or tabulated enthalpies, which include the vibrations that these energies lack. r²SCAN+rVV10's mean errors, with their shares of the enthalpies' mean size, were 0.17 eV (5%) for 19 sublimations of halides, 0.10 eV (9%) for 13 gaseous dimers and adducts, 0.31 eV (33%) for 9 gas reactions that each exchange two to four F for Cl (half of it from InF₃ alone) and 0.33 eV (35%) for 4 reactions that form gaseous acetylacetonates. In the first two groups its values mostly lie above the enthalpies. On r²SCAN+rVV10's structures the four shares were 4, 8, 50 and 52% in HSE06-D3(BJ); 11, 10, 39 and 46% in rev-vdW-DF2; 43, 42, 41 and 53% in RPBE; 4, 5, 35 and 24% in ωB97M-V.", "Energies are electronic ones, extrapolated to no smearing, with no zero-point, thermal or entropy terms and no spin–orbit coupling. They hold for this slab and coverage, and the slab's size wasn't varied for this case.", "These are differences between minima. No barrier was calculated, nor any decomposition of the ligands, and each gas is the one written molecule, though some would condense or form larger ones."], "values": [{"quantity": "energy to take up the last ligand from its acid", "definition": "[the starting surface] + H(Me₂amd) → [the surface with 1 Me₂amd on its Si atom and 1 F fewer] + HF", "eV": {"r²SCAN+rVV10": 1.06, "HSE06-D3(BJ)": 0.9, "rev-vdW-DF2": 1.0, "RPBE": 1.86, "ωB97M-V": 0.93}, "agreement": "The 4 methods with dispersion agree on the sign, and span 0.16 eV, or 15% of r²SCAN+rVV10's value. RPBE, without dispersion, has the same sign as r²SCAN+rVV10."}], "states": {"about": "All of these are r²SCAN+rVV10's, unless a key names another method. An atom's number is its place in the cell, and a bonded neighbour is any atom within about 1.3 times the sum of the covalent radii. A slab's gap and edges are those of the whole thin slab at its k-points, surface states and underside included, so they aren't the material's own. The dipole is the whole cell's, and is positive where its positive end is on top. Numbers differ from state to state. Positions are those of the reacting atom, its ligands and their bonded neighbours, or of the atoms around a vacancy, with the vacuum along +z.", "each": [{"state": "the starting surface", "formula": "Si₄₅N₆₀H₂₇F₉", "bonded_neighbours_Å": {"Si85": "F133 1.59, N99 1.69, N94 1.71, N79 1.72"}, "bonds_that_tie_it_to_the_surface_Å": {"Si85": [1.69, 1.71, 1.72]}, "bader_charges_e": {"Si85": 3.27}, "gap_eV": {"r²SCAN+rVV10": 4.66, "HSE06-D3(BJ)": 5.05}, "band_edges_from_the_vacuum_eV": {"r²SCAN+rVV10": {"highest_filled": -6.26, "lowest_empty": -1.6}, "HSE06-D3(BJ)": {"highest_filled": -6.92, "lowest_empty": -1.87}}, "dipole_e_Å": -0.94, "positions_Å": "N79 2.00 1.40 11.54; Si85 1.55 2.22 12.98; N94 2.19 3.80 13.13; N99 -0.14 2.35 12.94; F133 2.05 1.40 14.25"}, {"state": "the surface with 1 Me₂amd on its Si atom and 1 F fewer", "formula": "Si₄₅C₄H₃₆N₆₂F₈", "other_starts_relaxed_by_dft_lie_higher_by_eV": [0.0, 0.25, 0.36], "bonded_neighbours_Å": {"Si85": "N99 1.70, N94 1.72, N79 1.75, N145 1.76"}, "bonds_that_tie_it_to_the_surface_Å": {"Si85": [1.7, 1.72, 1.75]}, "ligands'_bonds_to_metal_atoms_Å": ["Me₂amd: N145–Si85 1.76"], "rise_from_its_starting_place_Å": 0.1, "bader_charges_e": {"Si85": 3.21, "N141": -1.28, "N145": -1.55, "sum over the ligands": -0.74}, "gap_eV": {"r²SCAN+rVV10": 4.66, "HSE06-D3(BJ)": 5.05}, "band_edges_from_the_vacuum_eV": {"r²SCAN+rVV10": {"highest_filled": -5.58, "lowest_empty": -0.91}, "HSE06-D3(BJ)": {"highest_filled": -6.22, "lowest_empty": -1.17}}, "dipole_e_Å": -0.36, "positions_Å": "N79 1.96 1.39 11.59; Si85 1.52 2.20 13.08; N94 2.21 3.78 13.16; N99 -0.17 2.41 12.93; N141 3.75 2.05 15.43; C142 4.63 2.56 16.47; C143 2.52 1.78 15.68; C144 1.90 1.84 17.05; N145 1.68 1.40 14.63; C146 0.59 0.49 15.02; H147 5.60 2.77 16.02; H148 4.78 1.83 17.27; H149 4.26 3.49 16.91; H150 1.76 0.84 17.47; H151 0.92 2.32 17.01; H152 2.54 2.40 17.73; H153 0.98 -0.36 15.57; H154 -0.16 0.99 15.64; H155 0.10 0.12 14.14"}, {"state": "H(Me₂amd)", "formula": "C₄H₁₀N₂", "other_starts_relaxed_by_dft_lie_higher_by_eV": [0.05], "bonded_neighbours_Å": {"H1": "N2 1.00"}, "bader_charges_e": {"H1": 0.39, "N6": -1.24}}, {"state": "HF", "formula": "HF", "bonded_neighbours_Å": {"H1": "F2 0.92"}, "bader_charges_e": {"H1": 0.72, "F2": -0.72}}]}, "notes_on_the_results": {"doubts": ["The crystal's own narrow channels run straight through the slab, to its held back. Its lowest empty level lies at its back."]}, "run_times": ["r²SCAN+rVV10 relaxation in our DFT code, with the learned potential PET-MAD choosing the steps, 5 runs (141 to 155 atoms): 60 to 601 s each on 16 vCPUs (AMD EPYC, Intel Xeon).", "r²SCAN+rVV10 single point in our DFT code, with a search for lower electronic states, 5 runs (141 to 155 atoms): 64 to 140 s each on 16 vCPUs (AMD EPYC, AMD EPYC 9755, Intel Xeon).", "search for low forms with the learned potential PET-MAD and D3(BJ) (141 atoms): 2,377 s on 32 vCPUs (Intel Xeon).", "rev-vdW-DF2 single point in our DFT code, with a search for lower electronic states, 2 runs (141 to 155 atoms): 42 to 401 s each on 16 vCPUs (AMD EPYC, Intel Xeon).", "RPBE single point in our DFT code, with a search for lower electronic states, 2 runs (141 to 155 atoms): 34 to 51 s each on 16 vCPUs (AMD EPYC, Intel Xeon).", "HSE06-D3(BJ) single point in our DFT code, with a search for lower electronic states (141 atoms): 18 s on one H200.", "ωB97M-V single point in our DFT code, with a search for lower electronic states (141 atoms): 32 s on one H200.", "search for low forms with the learned potential PET-MAD and D3(BJ) (155 atoms): 2,810 s on 16 vCPUs (AMD EPYC).", "HSE06-D3(BJ) single point in our DFT code, with a search for lower electronic states (155 atoms): 274 s on 16 vCPUs (Intel Xeon).", "ωB97M-V single point in our DFT code, with a search for lower electronic states (155 atoms): 813 s on 16 vCPUs (Intel Xeon).", "search for a molecule's low forms with the learned potential OrbMol-v2, 2 runs (2 to 16 atoms): 16 to 80 s each on 8 vCPUs (AMD EPYC).", "r²SCAN+rVV10 relaxation of a molecule in our DFT code, with the learned potential OrbMol-v2 choosing the steps, 3 runs (2 to 16 atoms): 12 to 30 s each on 16 vCPUs (AMD EPYC).", "r²SCAN+rVV10 single point of a molecule in our DFT code, with a search for lower electronic states, 3 runs (2 to 16 atoms): 32 to 47 s each on 8 vCPUs (AMD EPYC).", "rev-vdW-DF2 single point of a molecule in our DFT code, with a search for lower electronic states, 2 runs (2 to 16 atoms): 18 to 47 s each on 8 vCPUs (AMD EPYC).", "RPBE single point of a molecule in our DFT code, with a search for lower electronic states, 2 runs (2 to 16 atoms): 9 to 29 s each on 8 vCPUs (AMD EPYC).", "HSE06-D3(BJ) single point of a molecule in our DFT code, with a search for lower electronic states (16 atoms): 27 s on 16 vCPUs (AMD EPYC).", "ωB97M-V single point of a molecule in our DFT code, with a search for lower electronic states (16 atoms): 129 s on 16 vCPUs (AMD EPYC).", "HSE06-D3(BJ) single point of a molecule in our DFT code, with a search for lower electronic states (2 atoms): 19 s on 8 vCPUs (AMD EPYC).", "ωB97M-V single point of a molecule in our DFT code, with a search for lower electronic states (2 atoms): 66 s on 8 vCPUs (AMD EPYC)."]}